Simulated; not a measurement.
{"formula": "Ca3PbSe4", "space_group": "Cmmm", "property": "relaxed structure and formation energy", "method": {"name": "r²SCAN+rVV10", "program": "dft"}, "notes": ["A learned potential took the relaxation's first steps, and DFT finished it. No distortion of lower symmetry was looked for, except any that an order of spins or orbitals brings, so the crystal may be unstable against one.", "The values with spin–orbit coupling rest on a further run, with no atom moved. All the others leave it out. In our tests on four compounds of Pb, formation energies lay 0.12 eV per atom below measured enthalpies on average without the coupling, and 0.03 below with it.", "The hull is built from a list of measured and predicted phases of these elements, in the same method. Most of those were relaxed by a learned potential and then loosely by DFT, which in a few left the potential's cell as it was.", "Without spin–orbit coupling, which lowers free atoms of Tl, Pb, Bi and Po, the cohesive energy is too high.", "A label such as Ca1 counts that element's sites, in the structure's order.", "The formation energy is relative to fcc Ca, fcc Pb and trigonal Se.", "The gap in r²SCAN+rVV10 is typically 20 to 30% too narrow, by our tests.", "With spin–orbit coupling a gap in r²SCAN+rVV10 is usually too narrow, so it needn't be nearer the real one than the gap without."], "structure": {"cell": {"a": 8.476, "b": 11.966, "c": 4.22}, "sites": [["Ca", "2a", 0, 0, 0], ["Ca", "4f", 0.25, 0.25, 0.5], ["Pb", "2b", 0.5, 0, 0], ["Se", "4h", 0.2408, 0, 0.5], ["Se", "4i", 0, 0.2458, 0]], "relaxed_in": "r²SCAN+rVV10", "before_relaxation": {"source": "a calculated one from the Alexandria database", "space_group": "Cmmm", "cell": {"a": 8.555, "b": 12.083, "c": 4.26}, "sites": [["Ca", "2a", 0, 0, 0], ["Ca", "4f", 0.25, 0.25, 0.5], ["Pb", "2b", 0.5, 0, 0], ["Se", "4h", 0.2403, 0, 0.5], ["Se", "4i", 0, 0.2457, 0]]}}, "values": {"formation_energy_eV_per_atom": -1.901, "energy_above_hull_meV_per_atom": 19, "cohesive_energy_eV_per_atom": 4.47, "band_gap_eV": 2.49, "gap_is_direct": false, "least_direct_gap_eV": 2.7, "density_g_per_cm3": 4.99, "volume_Å3_per_atom": 26.75, "magnetic_order": "none", "formation_energy_with_spin_orbit_eV_per_atom": -1.87, "band_gap_with_spin_orbit_eV": 2.29, "least_direct_gap_with_spin_orbit_eV": 2.29, "dimensions_of_bonding": 3, "is_polar": false, "nearest_neighbours_Å": {"Ca–Se": 2.94, "Pb–Se": 3.04}, "neighbours": {"Ca1": "6 Se at 2.94 Å [CaSe₆ octahedron]", "Ca2": "6 Se at 2.99 Å [CaSe₆ octahedron]", "Pb": "6 Se (2 at 3.04 and 4 at 3.05 Å) [PbSe₆ octahedron]", "Se1": "4 Ca (2 at 2.94 and 2 at 2.99 Å) and 2 Pb at 3.05 Å", "Se2": "5 Ca (1 at 2.94 and 4 at 2.99 Å) and 1 Pb at 3.04 Å"}, "lowest_mixture_of_other_formulas": [{"formula": "CaSe", "space_group": "Fm-3m", "share_of_atoms": 0.75, "formation_energy_eV_per_atom": -2.337, "structure_is_from": "the Materials Project"}, {"formula": "PbSe", "space_group": "Fm-3m", "share_of_atoms": 0.25, "formation_energy_eV_per_atom": -0.669, "structure_is_from": "the Materials Project"}], "energy_above_that_mixture_meV_per_atom": 19}, "notes_on_the_results": {"notes": ["Through its 6 Se, Ca1 shares edges with 10 Ca and 2 Pb, and corners with 6 Pb. Through its 6 Se, Ca2 shares edges with 8 Ca and 4 Pb, and corners with 6 Ca (Ca–Se–Ca 177 to 178°). Through its 6 Se, Pb shares edges with 10 Ca and 2 Pb, and corners with 6 Ca.", "Another structure of this formula, one from the Materials Project in space group Pmmm, lies 3 meV per atom below the crystal, which counts as a tie, and has nearly the same volume.", "No moments survive from a start with parallel spins.", "The band gap is indirect, from the zone-boundary point k = (0.5, 0.5, 0) to Γ. The least direct gap lies at the zone-boundary point k = (0.5, 0.5, 0). Here k is in the reciprocal axes of the conventional cell."], "on_the_method": {"known_error": "On compounds with a large volume per atom in our tests, it missed measured formation enthalpies by 0.06 eV per atom and volumes by 1.7% on average. Its competing phases and elements may have used any of our builds. Put on one zero, their energies agreed within 0.13 meV per atom in nine of ten, but about one magnetic run in fifty ended in another state."}}, "run_times": {"relaxation_and_ground_state": ["The learned potential PET-MAD, first guess at the structure, which DFT may not use (8 atoms): 13 s on 4 vCPUs (AMD EPYC).", "r²SCAN+rVV10 single point, 3 runs (8 atoms): from 8 s (32 k-points) to 20 s (54 k-points, spin-polarised) on 4 vCPUs (Intel Xeon), summing to 40 s.", "r²SCAN+rVV10 relaxation (8 atoms, 54 k-points, 5 steps): 14 s on 4 vCPUs (Intel Xeon).", "r²SCAN+rVV10 single point with band energies, 3 runs (8 atoms, 54 k-points): from 12 s (bands at 11 k-points) to 23 s (bands at 76 k-points) on 4 vCPUs (Intel Xeon), summing to 49 s.", "r²SCAN+rVV10+SOC single point with band energies, 2 runs (8 atoms, 32 k-points): 10 s (bands at 11 k-points) and 14 s (with a search for the band edges over many further k-points) on 16 vCPUs (Intel Xeon).", "Together these used 14 vCPU-minutes."]}}